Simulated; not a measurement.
{"formula": "AgIn4Ga", "space_group": "I4/mcm", "property": "electric field gradients and quadrupole couplings", "method": {"name": "r²SCAN", "program": "dft", "known_error": "In our tests on 74 crystals, 83 quadrupole couplings of various elements lay typically 10% from the measured ones, and within 25% four times in five, though small ones can be far off."}, "notes": ["The gradients are for atoms at rest. Vzz is the tensor's principal value of largest size. A coupling is the size of eQVzz/h, for the isotope's tabulated quadrupole moment Q (Stone, IAEA, INDC(NDS)-0833, 2021).", "Spin–orbit coupling is left out, which can move the gradients at and beside In. In our tests it moved some heavy elements' by next to nothing, and Bi's in Bi₂Se₃ by over half."], "caution": "Some of these results are doubtful; see the notes after them.", "structure": {"cell": {"a": 6.888, "c": 11.884}, "sites": [["Ag", "4c", 0, 0, 0], ["In", "16l", 0.1556, 0.6556, 0.1312], ["Ga", "4a", 0, 0, 0.25]], "relaxed_in": "r²SCAN", "starting_structure": "a calculated one from the Alexandria database"}, "values": {"sites": {"Ag": {"Vzz_1e21_V_per_m2": -0.66, "asymmetry": 0.0}, "In": {"Vzz_1e21_V_per_m2": -0.9, "asymmetry": 0.68, "isotope": "115In", "quadrupole_coupling_size_MHz": 16.7, "highest_NQR_line_MHz": 2.68}, "Ga": {"Vzz_1e21_V_per_m2": 2.12, "asymmetry": 0.0, "Vzz_axis": "along c (towards a neighbouring Ag)", "isotope": "69Ga", "quadrupole_coupling_size_MHz": 8.75, "highest_NQR_line_MHz": 4.38}}}, "ground_state": {"method": "r²SCAN", "program": "dft", "energy_above_hull_meV_per_atom": 59, "magnetic_order": "none"}, "notes_on_the_results": {"notes": ["By Löwdin's projections, Ga's p orbital along the axis of Vzz holds 0.75 electrons, and the two across it 0.73 each on average. These counts move charge from anions to cations, so they compare only between sites with like neighbours, and to about 0.03 electron. In our tests an imbalance of under 0.2 electron followed the gradient poorly.", "At Ag and In, a coarser mesh of k-points may change the gradient by up to a quarter, or by 0.04 × 10²¹ V/m² where it is small."]}, "run_times": {"this_property": ["r²SCAN single point with electric field gradients (12 atoms, 800 k-points): 17 s on 16 vCPUs (Intel Xeon).", "r²SCAN single point with electric field gradients (12 atoms, 7×7×7 k-mesh): 31 s on 4 vCPUs (Intel Xeon).", "r²SCAN single point (12 atoms, 7×7×7 k-mesh): 43 s on 4 vCPUs (Intel Xeon).", "Together these used 9.5 vCPU-minutes."]}}